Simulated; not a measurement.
{"step": "SiCl4* → SiCl3* + Cl*", "face": "Ir(111)", "about": "Part of a network of reactions for the thermal atomic layer deposition of Ir on itself. The slab was cut from the crystal at rev-vdW-DF2's lattice (a = 3.859 Å), and is 11.1 Å thick, with its lowest 67% of atoms held. In rev-vdW-DF2's tests of this slab with Cl, CO and an adatom, a finer k-mesh than the energies' moved an energy of adsorption by up to 0.02 eV (1.0%), a wider cell (where the site was the same) by 0.05 eV (2.3%), and more held layers by 0.06 eV (2.9%), where the percentages are of those energies' mean size.", "method": "Plane-wave PAW DFT in our DFT code. rev-vdW-DF2 made the structures and vibrations, from starts that learned potentials proposed, and r²SCAN+rVV10, optB88-vdW and RPBE are single points on those structures. optB88-vdW is close kin to rev-vdW-DF2, so their agreement shows little, and RPBE has no dispersion, so it binds large fragments too weakly. A star marks what is adsorbed. Each fragment is alone in its cell on a clean face, where a film that grows is crowded and rough. Energies are electronic, with no zero-point energy unless they say so. The slab is Ir96, with its lowest 64 atoms held, in a cell of 1.03 nm² by 30 Å, with a dipole correction. Its k-mesh is 2×2 shifted for structures and 3×3 shifted for energies, which are extrapolated from a Gaussian smearing of 0.2 eV. Each energy had a search for lower electronic states. rev-vdW-DF2's also tested for a magnet, and the other methods have spin only where it found one. Wavenumbers are with the slab held still, so by the reduced mass the stretch of a bond to one of its atoms is too low, by up to about half where that atom is much the lighter. Reactants and products are each at their lowest found, and apart, from runs that aren't among those timed here. For a metal complex that any cycle doses, a whole silane, H2, O2, O3 and N2O, that is only among the forms in which it lands from the gas. Free molecules and solids were relaxed in rev-vdW-DF2 too, in cells and meshes of their own, and each method has one cutoff for them and the slab. Atoms count as bonded within 1.22 times the sum of their covalent radii plus 0.1 Å, and hollows of different stacking aren't told apart.", "search": "The learned potential PET-MAD began 18 scans and 40 guesses with the bonds half made, and refined the lowest, which it also tried at 24 other places. Another learned potential climbed from 32 copies of the lowest tops. DFT tried 2 of the lowest paths, and a lower one may exist. Moves between sites and conformers are taken to be faster than the step. One calculator jumped between all these structures, which is the likely cause of any warning on its trajectory's energy.", "known_errors": ["Against 15 barriers of small molecules on Ru, Rh, Ir and NiAl, derived from measurements (three are those of functionals that match molecular beams, one of them RPBE), the mean absolute error was 0.41 eV (46% of the mean size) in rev-vdW-DF2, 0.50 (55%) in r²SCAN+rVV10, 0.35 (39%) in optB88-vdW and 0.16 (18%) in RPBE. On average rev-vdW-DF2 put the 7 from the gas 0.56 eV (77%) too low, the 5 splittings on the surface 0.29 eV (31%) too low and the 3 recombinations 0.28 eV (22%) too high. In rev-vdW-DF2, 29 differences between them of over 0.2 eV (0.87 on average) were 58% off, and 86% had the right sign. So rev-vdW-DF2 missed our pass mark (0.2 eV and 25%, with differences under 50% off and 85% right in sign). RPBE met it. Trends between faces are barely tested. No measured case had a halogen, a precursor or a large ligand, or was on Mo or a silicide.", "A random 162 steps were searched again on PET-MAD alone, about three times as hard and from another seed. In rev-vdW-DF2 its top was over 0.1 eV lower (about 14% of a typical barrier) in 24, and that much higher in 11. Only 10 of the lower ones were converged saddles that lead to the products, and those were at most 0.5 eV lower.", "As a test of the program alone, VASP made r²SCAN+rVV10 single points on the same structures for 1099 steps of smaller fragments without spin. Its barriers differed from our DFT code's by a mean 0.004 eV (0.6% of their mean size), and by at most 0.03."], "outcome": "The top is a saddle that was converged on DFT's forces, with a negative curvature along its mode. DFT relaxations from its two sides gave the structures before and after it. Those could stop at 0.05 eV/Å, so either may be a shelf and no true minimum. The saddle's mode hardly changes the reacting Si–Cl distance, so it's mainly another motion, such as a turn, a slide or an approach to the slab.", "top_above_the_reactants_eV": {"rev-vdW-DF2": 0.53, "r²SCAN+rVV10": 0.51, "optB88-vdW": 0.64, "RPBE": 1.06, "range": "0.55 eV, 80% of their mean size (0.13 eV without RPBE)"}, "top_above_the_free_molecule_eV": {"rev-vdW-DF2": 0.06, "r²SCAN+rVV10": -0.14, "optB88-vdW": 0.05, "RPBE": 1.46, "range": "1.60 eV, 374% of their mean size (0.20 eV without RPBE)", "signs": "differ"}, "reaction_energy_eV": {"rev-vdW-DF2": -1.52, "r²SCAN+rVV10": -1.77, "optB88-vdW": -1.35, "RPBE": -0.87, "range": "0.90 eV, 65% of their mean size (0.42 eV without RPBE)", "signs": "agree"}, "rates": {"about": "By transition-state theory, at kT/h over the highest in free energy of the top and the two sides, with no tunnelling, diffusion or count of equivalent paths. Where two fragments meet, a constant is per site, and is to be multiplied by both coverages. The adsorbate's atoms vibrate harmonically on a rigid slab, with imaginary modes and those under 50 cm⁻¹ raised to that, which understates the entropy of what is loosely bound.", "°C": [200, 300, 400], "forward": {"rev-vdW-DF2_zero_point_change_to_the_top_eV": -0.02, "rev-vdW-DF2_prefactor_over_the_top_at_300_°C_per_s": "9.9e+11", "log10_rate_constant_per_s": {"rev-vdW-DF2": [6.6, 7.5, 8.2], "r²SCAN+rVV10": [6.8, 7.7, 8.4], "optB88-vdW": [5.4, 6.6, 7.4], "RPBE": [0.9, 2.9, 4.3], "range": [5.9, 4.8, 4.1], "range_without_RPBE": [1.4, 1.1, 1.0]}}, "backward": {"rev-vdW-DF2_zero_point_change_to_the_top_eV": 0.0, "rev-vdW-DF2_prefactor_over_the_top_at_300_°C_per_s": "4.7e+12", "log10_rate_constant_per_s": {"rev-vdW-DF2": [-9.1, -5.3, -2.6], "r²SCAN+rVV10": [-11.6, -7.4, -4.4], "optB88-vdW": [-8.5, -4.8, -2.2], "RPBE": [-7.8, -4.2, -1.7], "range": [3.8, 3.2, 2.7], "range_without_RPBE": [3.1, 2.6, 2.2]}}, "from_the_gas": {"about": "Of an ideal gas that is trapped at every collision, and then either leaves or takes this step, on 15 sites a nm².", "collisions_per_site_and_s_at_10_Pa": [6200.0, 5600.0, 5200.0], "log10_chance_per_collision": {"rev-vdW-DF2": [-4.7, -4.4, -4.1], "r²SCAN+rVV10": [-2.6, -2.6, -2.6], "optB88-vdW": [-4.6, -4.3, -4.1], "RPBE": [-19.6, -16.7, -14.6], "range": [17.0, 14.1, 12.0], "range_without_RPBE": [2.1, 1.8, 1.5]}}}, "in_rev-vdW-DF2": {"apart": {"SiCl4*": "no bond to the slab", "Cl*": "Cl to 3 Ir", "SiCl3*": "Si to 1 Ir; Cl to 1 Ir"}, "along_the_path": {"before": {"eV_against_the_top_on_the_structures_mesh": -0.53, "parting_Si2–Cl4_Å": 2.04, "bonded": "no bond to the slab"}, "top": {"eV_against_the_top_on_the_structures_mesh": 0.0, "parting_Si2–Cl4_Å": 2.06, "bonded": "Cl to 1 Ir (×2)"}, "after": {"eV_against_the_top_on_the_structures_mesh": -2.0, "parting_Si2–Cl4_Å": 4.39, "bonded": "Si to 1 Ir; Cl to 1 Ir (×2); Cl to 3 Ir"}}, "at_the_top": {"bonds_to_the_slab_Å": {"Cl3–Ir(s)": [2.49], "Cl5–Ir(s)": [2.49]}, "own_bonds_Å": {"Cl1–Si2": 2.08, "Si2–Cl3": 2.13, "Si2–Cl4": 2.06, "Si2–Cl5": 2.13}, "bader_charge_e": -0.02, "bader_charges_e": {"Cl1": -0.7, "Si2": 2.57, "Cl3": -0.6, "Cl4": -0.68, "Cl5": -0.6}, "work_function_eV": {"clean": 5.75, "with_it": 5.37}, "d_band_centre_of_the_bonded_atoms_when_clean_eV": -2.13, "largest_move_of_a_slab_atom_Å": 0.08, "wavenumbers_cm-1": "121i 31 52 54 67 77 119 139 194 223 225 302 452 469 540", "structure_Å": "Cl1 0.00 0.00 5.06; Si2 -0.01 -0.47 3.03; Cl3 -1.69 0.72 2.52; Cl4 -0.02 -2.52 3.18; Cl5 1.69 0.72 2.51; Ir(s) -1.40 0.93 0.05; Ir(s) 1.39 0.94 0.05"}}, "notes": ["SiCl4* is taken as it lands from the gas, with no full bond from its Si to the slab. A form with one may be much lower, and may be the one in which it lands on another face.", "In RPBE the reactant lies above the free molecule at this structure, so that method's rates here mean little."], "run_times": ["a search for a fragment's poses with the learned potential PET-MAD (101 atoms): 521 s on 16 vCPUs (AMD EPYC).", "a search for a step's saddles with the learned potential PET-MAD (101 atoms): 1,181 s on 16 vCPUs (AMD EPYC).", "rev-vdW-DF2 search for a saddle and its ends in our DFT code, with the learned potential PET-MAD choosing the steps, 2 runs (101 atoms): 768 to 2,148 s each on 16 vCPUs (AMD EPYC).", "rev-vdW-DF2 relaxation of a slab in our DFT code (96 atoms): 58 s on 16 vCPUs (AMD EPYC).", "rev-vdW-DF2 single point on a slab in our DFT code, with a search for lower electronic states, 3 runs (96 to 101 atoms): 37 to 1,664 s each on 16 vCPUs (AMD EPYC, Intel Xeon).", "r²SCAN+rVV10 single point on a slab in our DFT code, with a search for lower electronic states, 2 runs (96 to 101 atoms): 220 to 276 s each on 16 vCPUs (AMD EPYC).", "optB88-vdW single point on a slab in our DFT code, with a search for lower electronic states, 2 runs (96 to 101 atoms): 70 to 178 s each on 16 vCPUs (AMD EPYC, Intel Xeon).", "RPBE single point on a slab in our DFT code, with a search for lower electronic states, 2 runs (96 to 101 atoms): 52 to 68 s each on 16 vCPUs (AMD EPYC).", "searches for saddles and their ends with a learned potential, and not DFT (101 atoms): 5 s on one shared H100.", "rev-vdW-DF2 force constants of an adsorbate by finite differences in our DFT code (101 atoms): 1,983 s on 16 vCPUs (Intel Xeon)."]}